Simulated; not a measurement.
{"formula": "Sr2SiSe4", "space_group": "Ama2", "property": "large polarons", "method": {"name": "r²SCAN+rVV10, by Fröhlich's model and Feynman's solution of it, from the band masses, the Born charges and the vibrations at Γ, with the response to a field in r²SCAN", "program": "dft", "known_error": "In our tests on six simple semiconductors and halides, the electrons' coupling lay within 20% of the value that follows from measurements in five (listed by Devreese, arXiv:cond-mat/0004497) and was half of it in CuCl (whose measured phonon we took from memory), and holes, edges of d or f bands and compounds of Pb, Bi or Po weren't tested."}, "notes": ["Spin–orbit coupling is left out. Where an edge is made of the levels of Se, other than s levels, it can change that carrier's mass severalfold, and the other values change with the mass.", "Masses are in electron masses, at the polar phonons' energy from each band edge, and α is the Fröhlich coupling. The model leaves out short-range forces, which can trap a carrier whatever its α.", "Here k is in the reciprocal vectors of the cell that is given.", "The remaining notes are on the crystal's structure and ground state.", "The gap in r²SCAN+rVV10 is typically 20 to 30% too narrow, by our tests."], "values": {"electron_frohlich_coupling": 1.95, "electron_polaron_binding_meV": 41, "electron_polaron_mass_m_e": 0.74, "hole_frohlich_coupling": 3.06, "hole_polaron_binding_meV": 66, "hole_polaron_mass_m_e": 2.5, "mean_longitudinal_polar_phonon_meV": 21}, "structure": {"cell": {"a": 10.167, "b": 10.503, "c": 7.4}, "sites": [["Sr", "4a", 0, 0, 0], ["Sr", "4b", 0.25, 0.1908, 0.4417], ["Si", "4b", 0.25, 0.2733, 0.9589], ["Se", "4b", 0.25, 0.0815, 0.8123], ["Se", "4b", 0.25, 0.4267, 0.7387], ["Se", "8c", 0.0653, 0.2844, 0.1328]], "relaxed_in": "r²SCAN+rVV10", "starting_structure": "a calculated one, made by putting other elements into a structure from the Materials Project or the Crystallography Open Database and relaxing it with the learned potential PET-OMat"}, "ground_state": {"method": "r²SCAN+rVV10", "program": "dft", "energy_above_hull_meV_per_atom": 10, "magnetic_order": "none"}, "notes_on_the_results": {"notes": ["ε∞ is 5.09 and ε₀ is 10.5, and 1/ε∞ − 1/ε₀, as a mean over directions, is 0.101. The longitudinal polar modes that screen most lie between 9 and 53 meV. One mean stands for them only roughly.", "Electrons, at the zone-boundary point k = (0, 1, 0): the conductivity mass is 0.51, and α uses ⟨√m⟩² = 0.51. Summed over the polar modes, α is 1.95, and with a mean phonon of 21 meV the length √(ħ/2mω) is 19.0 Å. The polaron is bound by 41.3 meV, and its mass is 0.74.", "Holes, at the zone-boundary point k = (0, 1, 0): the conductivity mass is 1.2, and α uses ⟨√m⟩² = 1.3. Summed over the polar modes, α is 3.06, and with a mean phonon of 21 meV the length √(ħ/2mω) is 11.9 Å. The polaron is bound by 66.3 meV, and its mass is 2.5. Another valley at the zone-boundary point k = (0.5, 0.5, 0.5), 0.14 eV further from the gap, is left out.", "The remaining notes are on the crystal's structure and ground state.", "The crystal lies 10 meV per atom above another structure of this formula, one from our own calculations in space group P2_1."]}, "run_times": {"this_property": ["r²SCAN+rVV10 finite-difference Γ-point phonons with their ground state (14 atoms, 48 k-points): 2.7 min on 16 vCPUs (AMD EPYC).", "r²SCAN DFPT permittivity and Born charges with their ground state (14 atoms, 48 k-points, further k-points of its own for the field's response): 27 s on 16 vCPUs (AMD EPYC).", "r²SCAN+rVV10 single point with band energies (14 atoms, 32 k-points, bands at 56 k-points): 16 s on 16 vCPUs (AMD EPYC).", "r²SCAN+rVV10 single point with band energies, 3 runs (14 atoms, 32 k-points, bands at 15 k-points): 20 to 26 s each on 4 vCPUs (AMD EPYC), summing to 68 s.", "Together these used 59 vCPU-minutes."]}}